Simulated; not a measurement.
{"formula": "SrBiO2(NO3)", "space_group": "Cm", "property": "Seebeck coefficient against doping and temperature", "of": {"carriers": "electrons"}, "method": {"name": "Boltzmann equation at a constant relaxation time, on HSE06's bands with spin–orbit coupling, as our own script fitted them to its levels and r²SCAN's", "program": "The DFT code and BoltzTraP2 26.3.1", "known_error": "In our only tests with gaps over 1 eV in r²SCAN, on three oxides and TiCoSb, whose gaps reach 2.2 eV, it fell short of all 14 measured coefficients, typically by a third."}, "notes": ["BoltzTraP2 interpolated the bands from 143 k-points that symmetry leaves distinct, and misses further points near the edges by about 1 meV.", "Each mass is that of one parabolic band with as many electrons and the same conductivity or Seebeck coefficient.", "The values without an axis are for grains of all orientations side by side. In so low a symmetry the axes are the conductivity's principal ones, which are found anew at each doping and temperature.", "While one sign of carrier conducts, the coefficient depends on how the relaxation time changes with energy, and not on its length. The second set of values has scattering in proportion to the density of states, which in doped crystals missed measurements by more, nearly always falling short, and sometimes had the wrong sign.", "The highest power factor is sought among the dopings of 10¹⁷ to 10²¹ per cm³ that give the coefficient the carriers' own sign, and leave the Fermi level within 0.5 eV of the gap.", "Doping only moves the Fermi level in the static crystal's bands, which is crude at 10²¹ per cm³. Phonon drag and polarons are left out, and whether the crystal can be so doped or so heated isn't calculated."], "caution": "The crystal's structure or ground state is in some doubt; see the notes after the results.", "values": {"net_doping_per_cm3": [1e+18, 1e+19, 1e+20, 1e+21], "seebeck_coefficient_microvolt_per_K": {"300 K": [-585, -388, -200, -72], "600 K": [-688, -489, -294, -120], "900 K": [-738, -540, -342, -151]}, "seebeck_coefficient_with_scattering_by_density_of_states_microvolt_per_K": {"300 K": [-523, -326, -138, 7], "600 K": [-614, -416, -221, -43], "900 K": [-672, -474, -277, -86]}, "seebeck_coefficient_by_axis_microvolt_per_K": {"best conducting": {"300 K": [-581, -384, -195, -53], "600 K": [-670, -471, -276, -93], "900 K": [-715, -516, -318, -124]}, "second": {"300 K": [-591, -394, -211, -95], "600 K": [-712, -514, -320, -143], "900 K": [-757, -559, -361, -167]}, "third": {"300 K": [-590, -393, -200, -78], "600 K": [-694, -496, -302, -141], "900 K": [-759, -560, -364, -182]}}, "conductivity_over_relaxation_time_1e18_per_ohm_m_s": {"300 K": [0.014, 0.14, 1.3, 8.9], "600 K": [0.0092, 0.092, 0.89, 6.5], "900 K": [0.006, 0.06, 0.58, 4.7]}, "conductivity_over_relaxation_time_by_axis_1e18_per_ohm_m_s": {"best conducting": {"300 K": [0.023, 0.23, 2.2, 13], "600 K": [0.014, 0.14, 1.3, 8.9], "900 K": [0.0083, 0.083, 0.8, 5.9]}, "second": {"300 K": [0.012, 0.12, 1.2, 9.6], "600 K": [0.0091, 0.09, 0.89, 7.5], "900 K": [0.0066, 0.065, 0.64, 5.5]}, "third": {"300 K": [0.0067, 0.067, 0.64, 3.8], "600 K": [0.0045, 0.045, 0.43, 3.2], "900 K": [0.0031, 0.031, 0.31, 2.6]}}, "fermi_level_above_the_conduction_band_bottom_eV": {"300 K": [-0.11, -0.05, 0.02, 0.13], "600 K": [-0.3, -0.18, -0.06, 0.09], "900 K": [-0.51, -0.33, -0.15, 0.04]}, "conductivity_mass_in_electron_masses": {"300 K": [2.0, 2.0, 2.1, 3.2], "600 K": [3.0, 3.1, 3.2, 4.3], "900 K": [4.7, 4.7, 4.8, 6.0]}, "seebeck_mass_in_electron_masses": {"300 K": [2.0, 2.0, 2.1, 2.5], "600 K": [2.2, 2.2, 2.3, 2.2], "900 K": [2.2, 2.2, 2.2, 2.1]}, "highest_power_factor_over_relaxation_time_1e10_W_per_m_K2_s": {"300 K": 5.8, "600 K": 11, "900 K": 11}, "doping_at_that_power_factor_per_cm3": {"300 K": 2e+20, "600 K": 5e+20, "900 K": 6e+20}, "seebeck_coefficient_at_that_power_factor_microvolt_per_K": {"300 K": -144, "600 K": -174, "900 K": -192}, "gap_of_these_bands_eV": 3.27}, "structure": {"cell": {"a": 5.688, "b": 14.469, "c": 5.83, "beta": 89.49}, "sites": [["Sr", "4b", 0, 0.1569, 0], ["Bi", "4b", -0.0013, 0.3187, 0.5029], ["N", "2a", 0.4791, 0, 0.9708], ["N", "2a", 0.9818, 0, 0.4744], ["O", "2a", 0.2828, 0, 0.8747], ["O", "2a", 1.0501, 0, 0.2674], ["O", "4b", 0.075, 0.4246, 1.0183], ["O", "4b", 0.2474, 0.2484, 0.2722], ["O", "4b", 0.2476, 0.2493, 0.7328], ["O", "4b", 0.4477, 0.4249, 0.5736]], "relaxed_in": "r²SCAN", "starting_structure": "a calculated one from the Materials Project"}, "ground_state": {"method": "r²SCAN", "program": "dft", "energy_above_hull_meV_per_atom": 0, "magnetic_order": "none"}, "notes_on_the_results": {"notes": ["The bands are r²SCAN's, corrected by a fit to HSE06's own levels at 39 k-points. Near the edges the fit misses a point that is left out of it by about 3 meV, on average.", "The bands have a gap of 3.27 eV, against a gap of 2.39 eV in r²SCAN with spin–orbit coupling.", "Within 0.3 eV of their bottom, the conduction bands have minima at Γ (one valley), at the zone-boundary point k = (0, 1, 0.5) (one valley, 0.15 eV higher) and at a point near k = (0.01, 0.54, −0.27) (4 valleys, in one spin–orbit branch, 0.28 eV higher). Here k is in the reciprocal axes of the conventional cell. Valleys with a barrier of under 15 meV between them count as one. Where the coupling parts the spins, a valley that is named for a point may lie beside it.", "The remaining notes are on the crystal's structure and ground state.", "The crystal's relaxation moved far from the starting structure.", "Learned potentials relaxed some other structures of this formula and put them higher, and DFT didn't calculate them, so one may still be lower.", "Without spin–orbit coupling, a wide gap in r²SCAN of an oxide of Bi is typically within about 10% of the measured edge of absorption."]}, "run_times": {"this_property": ["r²SCAN+SOC single point with band energies, 4 runs (16 atoms, 36 k-points): from 13 s (bands at 9 k-points) to 1.7 min (bands at 116 k-points) on 16 vCPUs, summing to 2.9 min.", "Gaussian-process model of a hybrid's correction to the bands, 3 runs: 1 s each on 4 vCPUs (AMD EPYC), summing to 3 s.", "HSE06+SOC single point with band energies, 2 runs (16 atoms, 20 k-points, light settings): 2.2 min (bands at 12 k-points) and 3.4 min (bands at 18 k-points) on 16 vCPUs (AMD EPYC).", "BoltzTraP2, band interpolation and Boltzmann transport (16 atoms, 14 bands, 143 irreducible k-points): 4 s on 4 vCPUs (AMD EPYC).", "BoltzTraP2, band interpolation and search for valleys (16 atoms, 14 bands, 143 irreducible k-points): 2 s on 4 vCPUs (AMD EPYC).", "Together these used 2.3 vCPU-hours."]}}